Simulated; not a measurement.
{"formula": "SrCa3Se4", "space_group": "P4/mmm", "property": "Bader charges", "method": {"name": "r²SCAN+rVV10, with Bader's analysis of the density", "program": "our DFT code", "known_error": "In our tests on over 100 crystals, our DFT code's and VASP's mean charges of an element differed by 0.01 e in the median, and by about 0.3 e at most, in perchlorates, where our DFT code's match a calculation with all the electrons."}, "notes": ["A Bader charge is not an oxidation state: in a salt it's usually smaller, and in an alloy it also counts how the atoms share the space.", "Our own script averages the atoms' charges, and gives any maximum of the density on a bond between two like atoms of a non-metal or metalloid to those atoms.", "The remaining notes are on the crystal's structure and ground state.", "The gap in r²SCAN+rVV10 is typically 20 to 30% too narrow, by our tests."], "caution": "The crystal's structure or ground state is in some doubt; see the notes after the results.", "values": {"mean_charges_e": {"Sr": 1.48, "Ca": 1.51, "Se": -1.5}, "mean_basin_volumes_Å3": {"Sr": 18.2, "Ca": 14.1, "Se": 38.8}}, "structure": {"cell": {"a": 4.247, "c": 11.979}, "sites": [["Sr", "1a", 0, 0, 0], ["Ca", "1b", 0, 0, 0.5], ["Ca", "2h", 0.5, 0.5, 0.2536], ["Se", "1c", 0.5, 0.5, 0], ["Se", "1d", 0.5, 0.5, 0.5], ["Se", "2g", 0, 0, 0.256]], "relaxed_in": "r²SCAN+rVV10", "starting_structure": "a calculated one from the Open Quantum Materials Database"}, "ground_state": {"method": "r²SCAN+rVV10", "program": "our DFT code", "energy_above_hull_meV_per_atom": 18, "magnetic_order": "none"}, "notes_on_the_results": {"notes": ["The remaining notes are on the crystal's structure and ground state.", "Another structure of this formula, one from Alexandria in space group Cmmm, lies 6 meV per atom below the crystal."]}, "run_times": {"this_property": ["Our DFT code, r²SCAN+rVV10 single point with Bader charges (8 atoms, 196 k-points): 14 s on 4 vCPUs (AMD EPYC)."]}}